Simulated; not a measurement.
{"material": "amorphous Ta₇₆Ti₂₄ oxide", "family": "amorphous high-κ oxides", "design": {"base": "Ta", "second": "Ti", "second_percent": 24, "third": null, "third_percent": 0, "fourth": null, "fourth_percent": 0, "nitrogen": 0}, "nominal_atomic_percent": {"O": 70.41, "Ta": 22.49, "Ti": 7.1}, "method": "One cell of this glass, which learned potentials quenched from the melt and DFT then relaxed. One cell's values scatter about the glass's. Springs kept the hot anions from pairing. So fast a quench leaves more disorder than a real glass has, and the composition may really crystallise or unmix. VASP then calculated the cells in r²SCAN+rVV10 at one k-point, without spin. A cell counts as relaxed if no force is over 0.15 eV/Å. A learned potential proposes how the ions follow a strain or a field, and directions in which it slides are pinned. That can leave one cell's modulus a fifth too high. The moduli are Voigt's averages, an upper bound. Neighbours are counted within 1.32 times the cation's usual distance to its three nearest anions, and their means are over the cations. The mean bond length averages each kind of bond's median. The formation energy is from the elements' crystals and molecules, whose runs had their own cutoff and k-meshes, with no correction. The electrons' responses are plain r²SCAN's. The spectrum is of independent electrons on a finer mesh, with the empty bands raised by HSE06's shift. Tauc's line is fitted where α is 30,000 to 200,000 per cm, and no gap is given where it ends well below the cells' lowest transitions. The index is at 633 nm, from ε∞ in a finite field, with that spectrum's dispersion.", "check_against_measurements": {"summary": "Against measurements on dense films and bulk glasses of oxides and oxynitrides, this method's mean error, and its root-mean-square error in a change, were: density 1% low and 5% (45 cases); Young's modulus 18% low and 21% (29 cases); index 1% high and 3% (34 cases); dielectric constant κ 3% low and 37% (76 cases); Tauc gap 13% low and 23% (31 cases, and 1 with no value). Over amorphous materials of all sorts, they were 1% high and 2% for 50 bond lengths, and 1% high and 13% for 53 coordination numbers. No formation energy or thermal conductivity was compared.", "properties": {"density": {"bar": "met", "least_change_taken_as_resolved": "12%"}, "Young's modulus": {"bar": "missed, with an error in a change of 21% (23% among films), against a bar of 11% and 64% for predicting no change", "least_change_taken_as_resolved": "26%"}, "refractive index": {"bar": "missed, with an error in a change of 4.1% among films, against a bar of 3.5% and 19% for predicting no change", "least_change_taken_as_resolved": "7%"}, "dielectric constant κ": {"bar": "missed, with an error in a change of 37% (45% among films), against a bar of 15% and 90% for predicting no change", "least_change_taken_as_resolved": "57%"}, "Tauc gap": {"bar": "missed, with an error in a change of 23%, against a bar of 9% and 39% for predicting no change", "least_change_taken_as_resolved": "26%"}, "mean bond length": {"bar": "missed, with an error in a change of 2.7% among films, against a bar of 2% and 22% for predicting no change", "least_change_taken_as_resolved": "4%"}, "mean coordination number": {"bar": "missed, with an error in a change of 13% (15% among films), against a bar of 10% and 69% for predicting no change", "least_change_taken_as_resolved": "17%"}}}, "atoms_in_the_cell": {"O": 69, "Ta": 22, "Ti": 7}, "density_g_per_cm3": 7.005, "youngs_modulus_gpa": 97.262, "mean_coordination": 5.69, "mean_bond_length_angstrom": 1.957, "formation_energy_ev_per_atom": -3.082, "static_dielectric_constant": 20.723, "refractive_index": 2.193, "tauc_gap_ev": 4.396, "bulk_modulus_gpa": 87.882, "shear_modulus_gpa": 36.966, "electronic_dielectric_constant": 4.593, "hse06_gap_between_levels_at_gamma_ev": 4.523, "failures": [], "structure_from_the_learned_potential": {"cubic_cell_side_angstrom": 10.918, "positions_angstrom": {"O": [[6.483, 2.423, 5.475], [8.008, 10.583, 1.58], [5.028, 2.513, 2.239], [9.903, 8.421, 9.313], [1.84, 0.448, 4.148], [10.516, 10.224, 7.053], [6.42, 5.377, 2.87], [2.472, 10.345, 6.975], [0.601, 6.849, 3.621], [7.986, 3.78, 9.177], [5.711, 7.386, 0.912], [1.081, 9.065, 5.038], [4.143, 8.391, 10.205], [9.591, 0.722, 4.728], [5.116, 7.778, 8.181], [5.371, 4.884, 5.312], [10.787, 7.903, 1.226], [8.575, 1.873, 6.921], [1.483, 1.515, 1.284], [7.035, 1.196, 10.252], [9.313, 5.422, 7.923], [7.567, 7.625, 8.443], [2.134, 4.522, 0.916], [7.707, 9.443, 6.768], [6.893, 9.334, 10.173], [8.147, 4.264, 1.052], [4.287, 1.851, 10.879], [0.618, 5.753, 6.133], [5.12, 10.14, 1.233], [4.047, 10.711, 8.928], [7.99, 4.297, 5.473], [7.466, 1.446, 3.576], [9.281, 8.74, 3.535], [3.593, 4.566, 2.725], [1.9, 8.814, 9.233], [7.083, 9.888, 4.082], [2.653, 7.741, 6.878], [5.875, 4.699, 7.836], [9.6, 1.178, 9.292], [10.595, 10.593, 2.533], [0.257, 10.28, 10.83], [4.661, 0.146, 3.988], [10.888, 5.133, 1.985], [4.191, 2.718, 4.866], [6.959, 6.072, 10.11], [10.244, 3.695, 5.831], [9.395, 3.197, 3.43], [6.156, 2.11, 7.914], [9.978, 7.591, 6.399], [2.693, 7.012, 1.584], [10.9, 3.448, 10.679], [1.698, 4.101, 4.344], [4.379, 8.398, 3.194], [8.875, 6.21, 4.261], [9.717, 1.769, 1.095], [0.949, 6.389, 10.045], [3.126, 4.406, 6.442], [5.259, 4.682, 0.496], [1.572, 1.398, 9.453], [3.715, 2.3, 7.576], [4.995, 9.296, 6.295], [6.24, 7.551, 4.931], [8.34, 6.826, 1.655], [7.491, 6.343, 6.532], [1.156, 1.819, 6.309], [2.903, 6.418, 4.374], [2.471, 9.62, 1.517], [3.069, 3.68, 9.858], [1.037, 4.077, 8.138]], "Ta": [[3.943, 3.586, 0.889], [1.445, 0.036, 2.368], [3.406, 1.553, 9.257], [8.546, 2.374, 5.102], [7.875, 2.031, 8.749], [8.772, 10.552, 3.304], [5.171, 3.301, 6.786], [10.902, 1.203, 10.609], [4.077, 8.506, 1.263], [5.374, 9.329, 4.451], [1.315, 4.538, 9.937], [6.919, 5.776, 4.592], [3.467, 8.993, 8.228], [9.531, 5.542, 6.093], [9.731, 3.601, 1.665], [1.103, 10.836, 5.916], [9.332, 8.863, 7.526], [1.851, 5.672, 2.55], [1.27, 3.684, 6.244], [0.447, 8.311, 10.434], [1.557, 7.291, 5.418], [5.522, 1.772, 3.826]], "Ti": [[7.485, 5.484, 8.426], [9.787, 7.228, 2.709], [6.659, 10.7, 0.39], [6.058, 7.774, 9.925], [6.503, 8.02, 6.894], [6.969, 5.769, 1.116], [3.576, 4.55, 4.609]]}}, "structure_relaxed_by_dft": {"cubic_cell_side_angstrom": 10.871, "positions_angstrom": {"O": [[6.437, 2.409, 5.484], [7.955, 10.488, 1.584], [5.03, 2.483, 2.203], [9.896, 8.376, 9.311], [1.838, 0.427, 4.079], [10.487, 10.172, 7.033], [6.357, 5.353, 2.873], [2.459, 10.297, 6.928], [0.607, 6.79, 3.621], [7.928, 3.755, 9.151], [5.691, 7.351, 0.917], [1.084, 9.017, 4.987], [4.132, 8.336, 10.146], [9.587, 0.716, 4.732], [5.125, 7.719, 8.146], [5.384, 4.868, 5.308], [10.767, 7.876, 1.257], [8.501, 1.856, 6.929], [1.469, 1.536, 1.275], [6.973, 1.259, 10.309], [9.302, 5.389, 7.932], [7.581, 7.615, 8.405], [2.098, 4.45, 0.911], [7.704, 9.425, 6.735], [6.846, 9.359, 10.084], [8.044, 4.206, 1.032], [4.267, 1.818, 10.815], [0.638, 5.693, 6.117], [5.064, 10.093, 1.255], [4.097, 10.676, 8.838], [7.958, 4.282, 5.493], [7.448, 1.42, 3.6], [9.236, 8.686, 3.558], [3.595, 4.524, 2.694], [1.905, 8.815, 9.179], [7.022, 9.843, 4.069], [2.65, 7.699, 6.85], [5.85, 4.695, 7.821], [9.501, 1.116, 9.273], [10.532, 10.538, 2.511], [0.265, 10.258, 10.813], [4.596, 0.16, 4.007], [10.803, 5.127, 1.971], [4.168, 2.747, 4.82], [6.967, 6.086, 10.077], [10.219, 3.659, 5.811], [9.312, 3.209, 3.419], [6.016, 2.094, 7.967], [10.011, 7.552, 6.373], [2.693, 6.941, 1.587], [10.815, 3.437, 10.603], [1.698, 4.124, 4.272], [4.307, 8.372, 3.194], [8.868, 6.171, 4.255], [9.66, 1.75, 1.107], [0.983, 6.374, 10.006], [3.152, 4.444, 6.383], [5.247, 4.663, 0.456], [1.581, 1.375, 9.398], [3.607, 2.311, 7.453], [4.956, 9.276, 6.311], [6.2, 7.523, 4.925], [8.305, 6.774, 1.657], [7.498, 6.339, 6.512], [1.157, 1.807, 6.238], [2.922, 6.41, 4.336], [2.409, 9.524, 1.398], [3.084, 3.675, 9.782], [1.061, 4.04, 8.076]], "Ta": [[3.937, 3.552, 0.863], [1.43, 0.014, 2.304], [3.411, 1.558, 9.164], [8.508, 2.36, 5.106], [7.78, 2.006, 8.745], [8.733, 10.497, 3.307], [5.118, 3.309, 6.757], [10.845, 1.226, 10.545], [4.029, 8.431, 1.263], [5.315, 9.298, 4.452], [1.314, 4.523, 9.879], [6.937, 5.77, 4.57], [3.49, 8.965, 8.173], [9.516, 5.508, 6.096], [9.647, 3.586, 1.642], [1.083, 10.787, 5.859], [9.316, 8.806, 7.521], [1.817, 5.586, 2.555], [1.307, 3.663, 6.187], [0.503, 8.309, 10.417], [1.548, 7.251, 5.396], [5.492, 1.765, 3.816]], "Ti": [[7.463, 5.469, 8.397], [9.756, 7.19, 2.688], [6.593, 10.668, 0.423], [6.047, 7.777, 9.887], [6.502, 8.016, 6.865], [6.909, 5.74, 1.113], [3.638, 4.606, 4.562]]}}, "run_times": ["melt and quench on the learned potential PET-MAD-S 1.6 (with VASP's single points, to correct its pressure), 6 runs (98 atoms): 5,637 to 8,111 s each on 4 vCPUs (AMD EPYC, Intel Xeon).", "r²SCAN+rVV10 relaxation in VASP, 6 runs (98 atoms): 820 to 6,377 s each on 16 vCPUs (AMD EPYC).", "r²SCAN response to a field in VASP, 4 runs (98 atoms): 1,862 to 3,033 s each on 16 vCPUs (AMD EPYC).", "r²SCAN+rVV10 force constants in VASP, 4 runs (98 atoms): 597 to 1,219 s each on 16 vCPUs (AMD EPYC, Intel Xeon).", "r²SCAN+rVV10 elastic constants in VASP, 6 runs (98 atoms): 972 to 1,801 s each on 16 vCPUs (AMD EPYC, Intel Xeon).", "HSE06 levels in VASP, 4 runs (98 atoms): 188 to 574 s each on 16 vCPUs (AMD EPYC, Intel Xeon).", "r²SCAN optical spectrum in VASP, 4 runs (98 atoms): 743 to 996 s each on 16 vCPUs (AMD EPYC, Intel Xeon)."]}